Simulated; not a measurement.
{"formula": "Tl3Se2F", "space_group": "C2/c", "property": "electric field gradients and quadrupole couplings", "method": {"name": "r²SCAN+rVV10", "program": "dft", "known_error": "In our tests on 74 crystals, 83 quadrupole couplings of various elements lay typically 10% from the measured ones, and within 25% four times in five, though small ones can be far off."}, "notes": ["The gradients are for atoms at rest. Vzz is the tensor's principal value of largest size. A site's number counts its element's sites in the structure's order.", "Spin–orbit coupling is left out, which can move the gradients at and beside Tl. In our tests it moved some heavy elements' by next to nothing, and Bi's in Bi₂Se₃ by over half.", "We haven't compared a gradient at Tl1 and Tl2 with measurement, so the known error doesn't cover it.", "The remaining notes are on the crystal's structure and ground state.", "Without spin–orbit coupling, a narrow gap in r²SCAN+rVV10 of a compound of Sb, Te, Hg or Tl can be too wide as well as too narrow."], "values": {"sites": {"Tl1": {"Vzz_1e21_V_per_m2": 22.1, "asymmetry": 0.3}, "Tl2": {"Vzz_1e21_V_per_m2": -7.48, "asymmetry": 0.75}, "Se": {"Vzz_1e21_V_per_m2": -21.7, "asymmetry": 0.51}, "F": {"Vzz_1e21_V_per_m2": 2.32, "asymmetry": 0.17, "Vzz_axis": "along b (towards a neighbouring Tl)"}}}, "structure": {"cell": {"a": 12.233, "b": 6.973, "c": 7.477, "beta": 106.07}, "sites": [["Tl", "4e", 0, 0.056, 0.25], ["Tl", "8f", 0.1436, 0.415, 0.0071], ["Se", "8f", 0.1439, 0.139, 0.597], ["F", "4e", 0, 0.4067, 0.25]], "relaxed_in": "r²SCAN+rVV10", "starting_structure": "a calculated one from the Alexandria database"}, "ground_state": {"method": "r²SCAN+rVV10", "program": "dft", "energy_above_hull_meV_per_atom": 38, "magnetic_order": "none"}, "notes_on_the_results": {"notes": ["By Löwdin's projections, F's p orbital along the axis of Vzz holds 1.84 electrons, and the two across it 1.88 each on average. These counts move charge from anions to cations, so they compare only between sites with like neighbours, and to about 0.03 electron. In our tests an imbalance of under 0.2 electron followed the gradient poorly."]}, "run_times": {"this_property": ["r²SCAN+rVV10 single point with electric field gradients (12 atoms, 135 k-points): 10 s on 16 vCPUs (Intel Xeon).", "r²SCAN+rVV10 single point (12 atoms, 135 k-points): 20 s on 16 vCPUs (Intel Xeon).", "Together these used 8.0 vCPU-minutes."]}}